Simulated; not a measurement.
{"formula": "Ba3Sc2O5Te", "space_group": "P4/mmm", "property": "refractive index and optical absorption", "method": {"name": "r²SCAN by independent particles, moved to HSE06's gap, without excitons, local fields, phonons or spin–orbit coupling", "program": "dft", "known_error": "In our tests on 54 crystals with direct gaps over 1.2 eV, it missed the refractive index measured below the gap by 3% on average, while Abbe numbers were about a quarter too high, and absorption near the edge was often only half the measured."}, "notes": ["If p, d or f levels of Te form a band edge, spin–orbit coupling mixes them, which can brighten a weak or forbidden transition, though not one that parity forbids, and can shrink the spread between polarisations.", "The onsets share the error of HSE06's gap. In our tests on 150 semiconductors to which it gave 1 to 4 eV, HSE06 missed the measured gap by 0.3 eV on average, and was up to about 1 eV too narrow in ionic ones.", "The remaining notes are on the crystal's structure and ground state.", "The gap in r²SCAN is typically 20 to 30% too narrow, by our tests.", "With spin–orbit coupling a gap in r²SCAN is usually too narrow, so it needn't be nearer the real one than the gap without."], "caution": "Some of these results are doubtful; see the notes after them.", "structure": {"cell": {"a": 4.211, "c": 11.828}, "sites": [["Ba", "1a", 0, 0, 0], ["Ba", "2g", 0, 0, 0.3321], ["Sc", "2h", 0.5, 0.5, 0.1663], ["O", "1c", 0.5, 0.5, 0], ["O", "4i", 0, 0.5, 0.1886], ["Te", "1d", 0.5, 0.5, 0.5]], "relaxed_in": "r²SCAN", "starting_structure": "a calculated one, made by putting other elements into a structure from the Materials Project or the Crystallography Open Database and relaxing it with the learned potential PET-OMat"}, "values": {"refractive_index_at_long_wavelengths": 2.2, "electronic_permittivity": 4.83, "refractive_index_at_589_nm": 2.29, "refractive_index_at_589_nm_by_polarisation": {"across c": 2.27, "along c": 2.33}, "birefringence_at_long_wavelengths": 0.049, "birefringence_at_589_nm": 0.058, "abbe_number": null, "onset_of_direct_absorption_at_1_per_μm_eV": 3.04, "onset_above_band_gap_eV": 0.32, "onset_of_direct_absorption_at_10_per_μm_eV": 4.21, "direct_absorption_at_589_nm_per_μm": 0, "efficiency_of_an_ideal_solar_cell_0.5_μm_thick_by_direct_absorption_percent": 4.7}, "ground_state": {"method": "r²SCAN", "program": "dft", "energy_above_hull_meV_per_atom": 0, "magnetic_order": "none"}, "notes_on_the_results": {"notes": ["Every transition is moved up by 0.45 eV, which makes the least direct gap 2.73 eV, as in HSE06. That is also its band gap.", "The transition across r²SCAN's least direct gap, at Γ, is weak: its Kane energy 2|p|²/m is 0.27 eV, as a mean over polarisations (0.41 across c and 0.00 along c). That is summed over the 2 transitions within about 0.03 eV of the lowest. The first transition at that point whose mean Kane energy is 1 eV or more lies 0.68 eV higher.", "Direct absorption that is under 1 per μm, but can still matter in a thick piece, begins at the least direct gap of 2.73 eV.", "Some polarisation reaches 1 per μm at 2.95 eV, and at 3.62 eV all of them do, a spread of 0.68 eV. By axis, it is first reached at 2.95 eV across c and 3.62 eV along c.", "Up to 10 eV, the mean ε₂, smoothed, has peaks of 5.6 at 4.8 eV, 7.4 at 6.3 eV and 4.5 at 9.5 eV.", "The mean index rises by 0.0828 from 656 to 486 nm, for an Abbe number of 15.6, which doesn't count, since the crystal absorbs at or near those wavelengths.", "Sunlight (AM1.5G) offers 3.7 mA/cm² above the band gap of 2.73 eV, of which a film 500 nm thick on a mirror, with no reflection at its front, absorbs 2.1. With only the radiative loss of a perfect absorber with that gap, a film's efficiency would be 4.7%.", "Spin–orbit coupling, which is left out, narrows the least direct gap by 0.30 eV, and may move the onsets by as much."]}, "run_times": {"this_property": ["HSE06 single point with band energies (11 atoms, 50 k-points, bands at 4 k-points): 18 s on 16 vCPUs (AMD EPYC).", "r²SCAN single point with independent-particle optics, 2 runs (11 atoms, 100 k-points): 16 s (1 k-point for the optics, 43 empty bands) and 5.9 min (67 empty bands) on 4 vCPUs (AMD EPYC).", "Together these used 30 vCPU-minutes."]}}